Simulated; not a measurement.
{"formula": "La4Rh4Ge3", "space_group": "C2/c", "property": "relaxed structure and formation energy", "method": {"name": "r²SCAN", "program": "dft", "known_error": "On alloys and other crystals with few anions or none in our tests, it missed measured formation enthalpies by 0.05 eV per atom and volumes by 1.5% on average. Its competing phases and elements may have used any of our builds. Put on one zero, their energies agreed within 0.13 meV per atom in nine of ten, but about one magnetic run in fifty ended in another state."}, "notes": ["A learned potential took the relaxation's first steps, and DFT finished it. No distortion of lower symmetry was looked for, except any that an order of spins or orbitals brings, so the crystal may be unstable against one.", "The hull is built from a list of measured and predicted phases of these elements, in the same method. Most of those were relaxed by a learned potential and then loosely by DFT, which in a few left the potential's cell as it was.", "In our tests the cohesive energies of 22 transition metals missed by 0.4 eV per atom on average, and a compound carries its elements' errors in proportion.", "The states at the Fermi level are averaged over about 0.1 eV.", "A label such as La1 counts that element's sites, in the structure's order.", "The formation energy is relative to double hcp La, fcc Rh and diamond Ge.", "Our list of phases has no other structure of this formula, so none was compared."], "structure": {"cell": {"a": 21.06, "b": 5.89, "c": 8.18, "beta": 111.67}, "sites": [["La", "8f", 0.066, 0.1515, 0.1706], ["La", "8f", 0.1706, 0.3906, 0.9025], ["Rh", "8f", 0.061, 0.3652, 0.5178], ["Rh", "8f", 0.2187, 0.145, 0.3251], ["Ge", "4e", 0, 0.6391, 0.25], ["Ge", "8f", 0.1738, 0.119, 0.5693]], "relaxed_in": "r²SCAN", "before_relaxation": {"source": "a guess, made by putting other elements into another crystal's structure, and relaxing or resizing it with learned potentials", "space_group": "C2/c", "cell": {"a": 21.185, "b": 5.822, "c": 8.08, "beta": 110.79}, "sites": [["La", "8f", 0.0659, 0.1527, 0.1653], ["La", "8f", 0.1717, 0.3907, 0.8996], ["Rh", "8f", 0.0607, 0.362, 0.5165], ["Rh", "8f", 0.2214, 0.1418, 0.3199], ["Ge", "4e", 0, 0.6398, 0.25], ["Ge", "8f", 0.1732, 0.1193, 0.5626]]}}, "values": {"formation_energy_eV_per_atom": -0.973, "energy_above_hull_meV_per_atom": 0, "cohesive_energy_eV_per_atom": 5.44, "band_gap_eV": 0.0, "states_at_fermi_level_per_eV_per_atom": 0.42, "unenhanced_sommerfeld_coefficient_mJ_per_K2_per_mol_of_atoms": 0.99, "density_g_per_cm3": 8.35, "volume_Å3_per_atom": 21.43, "magnetic_order": "none", "dimensions_of_bonding": 3, "is_polar": false, "nearest_neighbours_Å": {"Rh–Ge": 2.5, "La–Rh": 2.84}, "neighbours": {"La1": "5 Rh at 2.84 to 3.28 Å, 5 Ge at 3.13 to 3.48 Å and 5 La at 3.47 to 3.94 Å", "La2": "7 Rh at 2.97 to 3.53 Å, 5 Ge at 3.18 to 3.47 Å and 4 La at 3.54 to 3.94 Å", "Rh1": "3 Ge (1 at 2.64, 1 at 2.66 and 1 at 2.68 Å), 6 La at 2.84 to 3.28 Å and 1 Rh at 2.94 Å", "Rh2": "3 Ge (1 at 2.50, 1 at 2.51 and 1 at 2.52 Å), 1 Rh at 2.94 Å and 6 La (3 at 2.97 to 3.06 and 3 at 3.44 to 3.53 Å)", "Ge1": "4 Rh (2 at 2.64 and 2 at 2.66 Å) and 8 La at 3.34 to 3.48 Å [distorted icosahedron]", "Ge2": "4 Rh at 2.50 to 2.68 Å and 6 La at 3.13 to 3.47 Å"}, "lowest_mixture_of_other_formulas": [{"formula": "LaRhGe", "space_group": "P2_1/c", "share_of_atoms": 0.818, "formation_energy_eV_per_atom": -0.985, "structure_is_from": "Alexandria"}, {"formula": "LaRh", "space_group": "P6_3/mmc", "share_of_atoms": 0.182, "formation_energy_eV_per_atom": -0.812, "structure_is_from": "Alexandria"}], "energy_above_that_mixture_meV_per_atom": -20}, "notes_on_the_results": {"notes": ["The relaxed crystal is itself among the listed phases, one built by analogy with a form of Nd₄Rh₄Ge₃.", "No lower state came from starting with parallel or opposed spins."]}, "run_times": {"relaxation_and_ground_state": ["The learned potential PET-MAD, first guess at the structure, which DFT may not use (22 atoms): 13 s on 4 vCPUs (AMD EPYC).", "r²SCAN single point (22 atoms, 24 k-points, spin-polarised): 99 s on 4 vCPUs (Intel Xeon).", "r²SCAN single point, 14 runs: from 10 s (22 atoms, 72 k-points, light settings) to 53 s (22 atoms, 72 k-points, spin-polarised, light settings) on 16 vCPUs, summing to 6.3 min.", "r²SCAN relaxation (22 atoms, 100 k-points, 6 steps): 35 s on 16 vCPUs (AMD EPYC).", "r²SCAN single point with band energies (22 atoms, 120 k-points, bands at 157 k-points): 61 s on 16 vCPUs (AMD EPYC).", "Together these used 2.2 vCPU-hours."]}}